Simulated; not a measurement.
{"formula": "Yb3AgO6", "space_group": "P-1", "property": "effective masses", "method": {"name": "r²SCAN without spin–orbit coupling or phonons, as the bare bands' conductivity masses, averaged over each edge's carriers at 300 K", "program": "The DFT code and BoltzTraP2 26.3.1"}, "notes": ["A carrier's mass is the harmonic mean over directions.", "The distance to the next band is the least at one k-point, among the states within 0.1 eV of the edge.", "Spin–orbit coupling on its heavy atoms can change the masses markedly.", "The moments are held in their order, which a real crystal may have lost at 300 K. Another order, even of nearly the same energy, can halve or double a heavy mass.", "Values are capped at 50 mₑ. A heavier mass is only rough, and the interpolation's noise can make it far too light.", "The remaining notes are on the crystal's structure and ground state.", "r²SCAN binds trivalent Yb too weakly, by about 0.6 eV for each Yb atom beyond its usual error, and divalent YbCl₂ by 0.4, in our tests against measurement. It also puts Yb's filled 4f levels too high, which narrows the gap of a compound of divalent Yb or closes it.", "The ground state's two gaps alone don't show whether spin–orbit coupling has inverted the bands.", "Beside the open 4f shell of trivalent Ce, Eu or Yb, the gap in r²SCAN usually opens at the 4f levels, and was 4 to 8 times too narrow in our tests on five oxides.", "With spin–orbit coupling a gap in r²SCAN is usually too narrow, unless the bands are inverted, so it needn't be nearer the real one than the gap without.", "r²SCAN can choose the wrong magnetic order, or give one to a crystal that really has none."], "caution": "Some of these results are doubtful; see the notes after them.", "structure": {"cell": {"a": 3.494, "b": 5.466, "c": 6.932, "alpha": 89.9, "beta": 77.01, "gamma": 88.86}, "sites": [["Ag", "1a", 0, 0, 0], ["Yb", "1b", 0, 0, 0.5], ["Yb", "2i", 0.3836, 0.5316, 0.765], ["O", "2i", 0.13, 0.2012, 0.2158], ["O", "2i", 0.1721, 0.6819, 0.1047], ["O", "2i", 0.4774, 0.256, 0.5307]], "relaxed_in": "r²SCAN", "starting_structure": "a guess, made by putting other elements into another crystal's structure, and relaxing or resizing it with learned potentials"}, "values": {"electron_mass_mₑ": 35, "electron_masses_by_direction_mₑ": {"at 8° from a": 18, "at 5° from [1−1−1]": "over 50", "at 15° from [01−1]": "over 50"}, "electron_density_of_states_mass_mₑ": 19, "effective_density_of_conduction_states_at_300_K_per_cm3": 2.1e+21, "distance_to_the_next_conduction_band_of_its_spin_eV": 0.0, "hole_mass_mₑ": 5.5, "hole_masses_by_direction_mₑ": {"at 10° from the normal to the ac plane": 3.5, "at 2° from a": 4.4, "at 10° from the normal to the ab plane": 34}, "hole_density_of_states_mass_mₑ": 7.3, "effective_density_of_valence_states_at_300_K_per_cm3": 5e+20, "distance_to_the_next_valence_band_of_its_spin_eV": 0.0}, "ground_state": {"method": "r²SCAN", "program": "dft", "energy_above_hull_meV_per_atom": 0, "magnetic_order": "antiferromagnetic", "kind_of_order_is_decided_in_this_method": false}, "notes_on_the_results": {"notes": ["Electrons: 17.5 mₑ at 8° from a, 54 at 5° from [1−1−1] and 110 at 15° from [01−1], with a harmonic mean of 35.4. Their density-of-states mass, with all bands and valleys, is 19.1 mₑ. At the edge's own wavevector, the next band of its spin lies 0.05 eV higher. Among the states within 0.1 eV of the edge, that vertical distance falls to zero.", "HSE06 puts a band edge in another valley, so the masses may differ from these.", "The gap of these bands, 0.47 eV, is well under HSE06's, 2.18, so their edges may be other states than the real ones, or have other shapes.", "The magnetic cell is twice as large as the crystal's primitive cell. That folds the bands, so the next band can be the same one, brought from another wavevector.", "The remaining notes are on the crystal's structure and ground state.", "The magnetic order is undecided, since the lowest states are too close to rank with confidence.", "The gap depends on the order: in r²SCAN and on the same k-points, another state, with a net moment of 1.0 μB per formula unit, has a gap that is 0.06 eV narrower."], "on_the_method": {"known_error": "We have no test on magnets or on bands as narrow as its electrons' and holes', whose masses depend strongly on the functional, and whose real carriers often hop as small polarons."}}, "run_times": {"this_property": ["r²SCAN single point with band energies, 9 runs (20 atoms, 176 k-points, spin-polarised): from 16 s (bands at 1 k-point) to 2.2 min (bands at 161 k-points) on 16 vCPUs, summing to 13 min.", "BoltzTraP2, band interpolation and Boltzmann transport (20 atoms, 16 bands, 532 irreducible k-points): 9 s on 4 vCPUs (AMD EPYC).", "Together these used 3.5 vCPU-hours."]}}